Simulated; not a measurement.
{"formula": "CeCuOTe", "space_group": "P2_1/m", "property": "relaxed structure and formation energy", "method": {"name": "r²SCAN", "program": "dft", "known_error": "On compounds other than oxides and halides in our tests, it missed measured formation enthalpies by 0.06 eV per atom and volumes by 1.6% on average."}, "notes": ["A learned potential took the relaxation's first steps, and DFT finished it. No distortion of lower symmetry was looked for, except any that an order of spins or orbitals brings, so the crystal may be unstable against one.", "The values with spin–orbit coupling rest on a further run, with no atom moved and the spins started along c. All the others leave it out.", "The hull is built from a list of measured and predicted phases of these elements, in the same method. Most of those were relaxed by a learned potential and then loosely by DFT, which in a few left the potential's cell as it was.", "In our tests the cohesive energies of 22 transition metals missed by 0.4 eV per atom on average, and a compound carries its elements' errors in proportion.", "r²SCAN leaves the 4f electron of trivalent Ce at the Fermi level, which can make an insulator a metal. A partly filled 4f shell has several states in r²SCAN, and a calculation can end in one that is up to 0.1 eV per atom above the lowest.", "Beside the open 4f shell of trivalent Ce, Eu or Yb, the gap in r²SCAN usually opens at the 4f levels, and was 4 to 8 times too narrow in our tests on five oxides.", "r²SCAN can choose the wrong magnetic order, or give one to a crystal that really has none.", "The moment on Ce is the spin alone, without the orbital moment, which opposes the spin and is usually larger."], "caution": "Some of these results are doubtful; see the notes after them.", "structure": {"cell": {"a": 4.149, "b": 4.136, "c": 9.338, "beta": 91.48}, "sites": [["Ce", "2e", 0.2372, 0.25, 0.3752], ["Cu", "2e", 0.7878, 0.25, 0.0011], ["O", "2e", 0.7503, 0.25, 0.4983], ["Te", "2e", 0.2685, 0.25, 0.8245]], "relaxed_in": "r²SCAN", "before_relaxation": {"source": "a calculated one from the Materials Project", "space_group": "P4/nmm", "origin_choice": 2, "cell": {"a": 4.099, "c": 9.417}, "sites": [["Ce", "2c", 0.25, 0.25, 0.3726], ["Cu", "2a", 0.75, 0.25, 0], ["O", "2b", 0.75, 0.25, 0.5], ["Te", "2c", 0.25, 0.25, 0.8189]]}}, "values": {"formation_energy_eV_per_atom": -2.023, "energy_above_hull_meV_per_atom": 14, "cohesive_energy_eV_per_atom": 5.27, "band_gap_eV": 0.42, "gap_is_direct": true, "least_direct_gap_eV": 0.42, "density_g_per_cm3": 7.2, "volume_Å3_per_atom": 20.03, "magnetic_order": "ferromagnetic", "kind_of_order_is_decided_in_this_method": false, "net_moment_μB_per_formula_unit": 1.0, "formation_energy_with_spin_orbit_eV_per_atom": -2.015, "band_gap_with_spin_orbit_eV": 0.39, "dimensions_of_bonding": 3, "is_polar": false, "nearest_neighbours_Å": {"Ce–O": 2.35, "Cu–Te": 2.62}, "neighbours": {"Ce": "4 O (1 at 2.35, 2 at 2.38 and 1 at 2.39 Å) and 4 Te (2 at 3.46 and 2 at 3.49 Å) [CeO₄Te₄ square antiprism; 1 more Te at 4.19 Å]", "Cu": "4 Te (1 at 2.62, 2 at 2.65 and 1 at 2.68 Å) and 4 Cu (2 at 2.72 and 2 at 3.16 Å) [CuTe₄ tetrahedron, angles 103 to 118°]", "O": "4 Ce (1 at 2.35, 2 at 2.38 and 1 at 2.39 Å)", "Te": "4 Cu (1 at 2.62, 2 at 2.65 and 1 at 2.68 Å) and 4 Ce (2 at 3.46 and 2 at 3.49 Å)"}, "shortest_distances_of_other_pairs_Å": {"Ce–Ce": 3.72, "Ce–Cu": 3.92}, "lowest_mixture_of_other_formulas": [{"formula": "Ce2O2Te", "space_group": "I4/mmm", "share_of_atoms": 0.625, "formation_energy_eV_per_atom": -3.214, "structure_is_from": "the Materials Project"}, {"formula": "Cu7Te4", "space_group": "P-3m1", "share_of_atoms": 0.344, "formation_energy_eV_per_atom": -0.081, "structure_is_from": "OQMD"}, {"formula": "Cu", "share_of_atoms": 0.031}], "energy_above_that_mixture_meV_per_atom": 14}, "notes_on_the_results": {"notes": ["The crystal's relaxation began in space group P4/nmm with 8 atoms in the primitive cell, and didn't keep that symmetry.", "Through its 4 O and 4 Te, Ce shares faces with 4 Ce, edges with 4 Ce and 4 Cu, and corners with 4 Ce and 8 Cu. Through its 4 Te, Cu shares edges with 4 Ce and 4 Cu, and corners with 8 Ce and 4 Cu (Cu–Te–Cu 103°).", "The formation energy is relative to fcc Ce, fcc Cu, O₂ molecules and trigonal Te.", "Another structure of this formula, one from the Materials Project in space group P4/nmm, lies 10 meV per atom above the crystal.", "The magnetic order is undecided, since an order that lay near or below parallel spins in rougher runs has no final run on this structure.", "The band gap is direct, at Γ. Both edges of the gap belong to the majority spin.", "Spin–orbit coupling changes the gap by at most a third, and on average narrows the direct gaps by under a third of the least one, so the bands are taken not to be inverted by it."]}, "run_times": {"relaxation_and_ground_state": ["r²SCAN single point, 8 runs (8 atoms): from 20 s (294 k-points, light settings) to 2.5 min (576 k-points, spin-polarised) on 4 vCPUs (AMD EPYC), summing to 10 min.", "r²SCAN single point, 12 runs (spin-polarised): from 41 s (16 atoms, 150 k-points, light settings) to 7.2 min (16 atoms, 192 k-points, light settings) on 16 vCPUs (AMD EPYC), summing to 42 min.", "r²SCAN relaxation, 6 runs (spin-polarised): from 71 s (8 atoms, 256 k-points, 6 steps) to 58 min (16 atoms, 126 k-points, 18 steps) on 16 vCPUs (AMD EPYC), summing to 2.3 h.", "r²SCAN relaxation (32 atoms, 60 k-points, spin-polarised, 2 steps): 8.3 min on 32 vCPUs (AMD EPYC).", "r²SCAN relaxation, with its SCF unconverged, 6 runs (spin-polarised): from 81 s (16 atoms, 60 k-points) to 6.9 min (32 atoms, 45 k-points, 2 steps) on 16 vCPUs (AMD EPYC), summing to 27 min.", "r²SCAN single point with band energies, 2 runs (8 atoms, 252 k-points, spin-polarised): 2.6 min (bands at 5 k-points) and 3.2 min (bands at 218 k-points) on 16 vCPUs (AMD EPYC).", "r²SCAN single point with band energies (8 atoms, 72 k-points, bands at 12 k-points, spin-polarised): 3.6 min on 4 vCPUs (AMD EPYC).", "r²SCAN+SOC single point with band energies, 2 runs (8 atoms, 72 k-points): 4.9 min (bands at 12 k-points) and 6.1 min (with a search for the band edges over many further k-points) on 16 vCPUs (AMD EPYC).", "Together these used 65 vCPU-hours."]}}